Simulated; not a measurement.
{"title": "the first reaction of Cl₂ near the Si–Si dimer bond of (*Si)₂(*SiH)SiCl, on Si(100)-(2×1), with one H on each dimer atom", "sort": "an etchant's first reaction at a bond", "process": "chemical etching, by neutral molecules or atoms in a vacuum, with no ions, light or solvent", "equation": "the surface + Cl₂(g) → Cl (on a further Si56) + Cl (on the site's own Si49 and its neighbour Si52), with the surface's Si49–Si52 (the named bond) parted", "notation": "A star marks an atom that is bound to the rest of the solid, a dot a dangling bond, and (g) one molecule or atom in the gas.", "surface": "Si(100)-(2×1), with one H on each dimer atom. On the reacting Si atom, Cl took the place of H.", "molecules": ["Cl₂, chlorine"], "method": {"slab": "The slab was cut from the bulk crystal, with 7 atomic layers and an H-capped back. The lowest 2 layers and their H are held. For this record DFT relaxed all but the 32 held atoms of the slab's 80 (Si₅₆H₂₃Cl), in a periodic cell of 10.87 by 10.87 Å at 90° (1.18 nm²) that is 25 Å high.", "dft": "Plane-wave PAW DFT, with a cutoff of 510 eV (around which the plane waves fade out), a 2×2 mesh of k-points shifted from Γ by 0.5 and 0.5 of a step, Gaussian smearing of 0.01 eV and a dipole correction. Each gas is one molecule in a box, at the same cutoff. Structures were converged on r²SCAN+rVV10's own forces, to 0.03 eV/Å unless a doubt says otherwise, by our optimiser, in which a learned potential only chooses the next point. Each energy is then a single point with a search for lower electronic states, magnetic ones included. The values in HSE06-D3(BJ), rev-vdW-DF2 and RPBE are such single points on r²SCAN+rVV10's structures, and not those methods' own minima or saddles. RPBE has no dispersion term, so can put a state that dispersion binds, as it does a large adsorbed molecule, far too high.", "search": "Paths were searched with the potential PET-MAD (PET-MAD-S 1.6, learned from r²SCAN without spin), with D3(BJ) added. From 3 choices of reacting atoms it relaxed 112 poses with the bonds half made, tried to climb from 18 of them to saddles, and drove the bonds from 10 other starts, and found 10 paths, repeats included. The choices were of these sorts: end on; side on. 6 of the lowest paths were then tried in DFT. The record gives one that runs downhill from the gas if there is one, and otherwise the lowest, preferring those without side reactions. Each saddle has a negative curvature in DFT, and was followed down on both sides. A lower path, or another reaction altogether, may exist. Any barrier between the gas and the path's start wasn't searched for in DFT. Beside those counts, a second search from 40 new starts, with another learned potential, offered DFT two further paths. Paths that begin after some other reaction were refused.", "zero_point_terms": "They are harmonic, from the vibrations of 9 atoms at and around the reacting bonds, with all the others held.", "warnings": "The optimiser's points go through the program's interface for dynamics, which can warn of a trajectory's energy whenever the search jumps to an unrelated structure. A real change of electronic state at a given structure shows against its single point, and is then listed as a doubt."}, "known_errors": ["Where 17 saddles from the same search were set against experiments, mostly for small molecules on silicon and metals, r²SCAN+rVV10's energy from the gas was off by 0.38 eV on average (70% of their mean size), and too low in 16. Against seven measured activation energies of eliminations from silanes, halodisilanes and germanes in the gas, r²SCAN+rVV10 with zero-point terms was off by 0.18 eV on average (8%), and missed our mark on the changes between like reactions (0.28 eV off, or about 100% of their mean size). On those molecules ωB97M-V (7%) and CCSD(T) (5%) met our marks. The highest step of one atom's removal didn't predict the measured activation energies of eight whole etches of Si and SiO₂, and missed our mark. Three of those, all by halogens or their atoms, had a stage for which no path to a stable product was found, and the other five were off by 0.8 eV on average (about 80%).", "In a random 44 steps with a whole barrier, a harder search from another seed moved that by a mean 0.04 eV (3%), and lowered no highest saddle by over 0.05 eV, but in two it found only a barrier 0.3 or 0.5 eV (5 or 48%) higher. Of eight with a partial or stray path, it lowered one by 1.05 eV (75% of those barriers' mean). Of 11 with no barrier, it gave a saddle in one. ", "Energies are electronic ones, extrapolated to no smearing, with no zero-point, thermal or entropy terms and no spin–orbit coupling. They hold for this slab and coverage, and the slab's size wasn't varied for this case.", "Only this bond was searched, so the etchant may react more easily at another. "], "doubts": ["This is the flat monohydride, whereas a wafer that was last cleaned in HF is rougher and richer in H.", "Some of these results are doubtful; see the notes after them."], "reacting_bonds": {"mechanism_searched": "A search for the cleavage of just this bond found no path from the whole etchant and surface. So this one asked only for one Cl–Cl bond's parting beside it, and the equation tells what followed. A further try then did find a path for that cleavage, which has a record of its own.", "how_the_search_began": "end on", "bonds_to_break": ["Cl81–Cl82"], "pairs_that_the_search_drew_together": ["Si49–Cl81"]}, "outcome": "One saddle was found on the path.", "values": [{"quantity": "barrier"}, {"quantity": "saddle's energy from the gas"}, {"quantity": "reverse barrier"}, {"quantity": "largest rise"}, {"quantity": "adsorption energy", "definition": "The energy of the adsorbed complex less that of the reactants apart. It's negative where the gas binds, before it reacts. Only places near the reacting sites were searched.", "eV": {"r²SCAN+rVV10": -0.26, "HSE06-D3(BJ)": -0.3, "rev-vdW-DF2": -0.29, "RPBE": 0.12}, "agreement": "The slab's 3 methods with dispersion agree on the sign, and span 0.04 eV, or 15% of r²SCAN+rVV10's value. RPBE, without dispersion, has the opposite sign to r²SCAN+rVV10.", "zero_point_term_to_add_eV": {"r²SCAN+rVV10": 0.02}}, {"quantity": "reaction energy", "definition": "The energy of the path's end less that of the reactants apart. It's negative where the step releases energy. The product is the minimum in which this path ends, and may not be the lowest.", "eV": {"r²SCAN+rVV10": -1.66, "HSE06-D3(BJ)": -1.59, "rev-vdW-DF2": -1.55, "RPBE": -0.67}, "agreement": "The slab's 3 methods with dispersion agree on the sign, and span 0.11 eV, or 7% of r²SCAN+rVV10's value. RPBE, without dispersion, has the same sign as r²SCAN+rVV10.", "zero_point_term_to_add_eV": {"r²SCAN+rVV10": 0.03}}], "states": {"about": "All of these are r²SCAN+rVV10's, unless a key names another method. An atom's number is its place in the cell, and a bonded neighbour is any atom within about 1.3 times the sum of the covalent radii, which at a saddle can be a mere contact. Energies count from the surface before the step, with any arriving gas far away. An imaginary wavenumber is from DFT's curvature along a direction that the optimiser's model gave, so its size is a lower limit. Stiff vibrations are the harmonic ones above 1300 cm⁻¹, of the atoms around the reacting bonds alone. Bader's charges are left out where their basins were doubtful, and on a slab with covalent bonds between like atoms, where their signs can mislead. Löwdin's are on another scale, and are too positive by the electrons that their orbitals miss, as their mean shows. A slab's gap and edges are those of the whole thin slab at its k-points, surface states and underside included, so they aren't the material's own. Those points omit Γ, so they can overstate even the slab's gap, and serve only to compare states. Where a molecule has no bound empty level, its LUMO is a state of its box. The dipole is the whole cell's, and is positive where its positive end is on top.", "in_order": [{"state": "the surface before the step", "is": "a minimum", "stiff_vibrations_per_cm": [2164], "bonded_neighbours_Å": {"Si49": "Cl80 2.08, Si48 2.35, Si41 2.35, Si52 2.41"}, "loewdin_charges_e": {"Si49": 0.37, "mean of all atoms": 0.04}, "gap_eV": {"r²SCAN+rVV10": 1.67, "HSE06-D3(BJ)": 2.1}, "band_edges_from_the_vacuum_eV": {"r²SCAN+rVV10": {"highest_filled": -5.45, "lowest_empty": -3.78}, "HSE06-D3(BJ)": {"highest_filled": -5.71, "lowest_empty": -3.61}}, "dipole_e_Å": -0.1}, {"state": "the arriving gas", "is": "a molecule of Cl₂", "lengths_Å": {"Cl81–Cl82": 1.99}, "bonded_neighbours_Å": {"Cl81": "Cl82 1.99", "Cl82": "Cl81 1.99"}, "loewdin_charges_e": {"Cl81": 0.05, "Cl82": 0.05, "mean of all atoms": 0.05}, "homo_lumo_gap_eV": {"r²SCAN+rVV10": 3.47, "HSE06-D3(BJ)": 4.75}}, {"state": "the adsorbed complex", "is": "a minimum off the path, the lowest that was found with the gas whole, which may lie at another site", "energy_eV": -0.26, "lengths_Å": {"Cl81–Cl82": 2.03, "Cl82–H73": 2.21, "Cl82–Si50": 3.36}, "stiff_vibrations_per_cm": [2183], "bonded_neighbours_Å": {"Si50": "H73 1.51, Si41 2.35, Si42 2.35, Si53 2.41", "H73": "Si50 1.51", "Cl81": "Cl82 2.03", "Cl82": "Cl81 2.03"}, "loewdin_charges_e": {"Si50": 0.17, "H73": -0.05, "Cl81": 0.0, "Cl82": 0.04, "mean of all atoms": 0.04}, "gap_eV": {"r²SCAN+rVV10": 1.35, "HSE06-D3(BJ)": 2.04}, "dipole_e_Å": -0.19}, {"state": "the path's start", "is": "a minimum", "energy_eV": -0.21, "lengths_Å": {"Cl81–Cl82": 2.02, "Si49–Cl81": 3.97}}, {"state": "the saddle", "is": "a saddle", "energy_eV": 0.12, "lengths_Å": {"Cl81–Cl82": 2.18, "Si49–Cl81": 2.74}, "imaginary_wavenumber_per_cm": 109, "stiff_vibrations_per_cm": [2179], "bonded_neighbours_Å": {"Si49": "Cl80 2.09, Si48 2.36, Si41 2.37, Si52 2.63", "Cl81": "Cl82 2.18, Si52 2.68", "Cl82": "Cl81 2.18"}, "loewdin_charges_e": {"Si49": 0.41, "Cl81": 0.01, "Cl82": -0.15, "mean of all atoms": 0.04}, "gap_eV": {"r²SCAN+rVV10": 0.98, "HSE06-D3(BJ)": 1.44}, "dipole_e_Å": -0.42, "other_bonds_since_the_reactants": "Si52–Cl81 formed"}, {"state": "the path's end", "is": "a minimum", "energy_eV": -1.66, "lengths_Å": {"Cl81–Cl82": 3.15, "Si49–Cl81": 2.28}, "stiff_vibrations_per_cm": [2189], "bonded_neighbours_Å": {"Si49": "Cl80 2.05, Cl81 2.28, Si41 2.33, Si48 2.36", "Cl81": "Si52 2.23, Si49 2.28", "Cl82": "Si56 2.30"}, "loewdin_charges_e": {"Si49": 0.61, "Cl81": -0.03, "Cl82": -0.44, "mean of all atoms": 0.04}, "gap_eV": {"r²SCAN+rVV10": 1.35, "HSE06-D3(BJ)": 1.77}, "dipole_e_Å": -0.31, "other_bonds_since_the_reactants": "Si52–Cl81 and Si56–Cl82 formed, and Si49–Si52 parted"}]}, "structures": {"about": "Positions in Å of the reacting groups and the atoms that hold them, with the vacuum along +z. The minima and saddles are r²SCAN+rVV10's. The slab is periodic in its plane, so two bonded atoms may be printed a cell apart.", "the path's start": "Si41 4.16 6.73 13.70; Si48 1.42 3.99 13.73; Si49 3.22 4.95 14.91; Si52 4.93 3.25 14.93; Si56 0.51 2.20 14.96; Cl80 2.65 5.60 16.80; Cl81 3.68 2.29 17.81; Cl82 2.23 1.68 19.07", "the saddle": "Si41 4.20 6.71 13.67; Si48 1.42 3.99 13.75; Si49 3.14 5.03 14.97; Si52 5.00 3.16 15.00; Si56 0.49 2.19 14.96; Cl80 2.41 6.23 16.51; Cl81 3.14 3.12 16.94; Cl82 2.05 2.34 18.66", "the path's end": "Si41 4.19 6.81 13.65; Si48 1.33 3.95 13.84; Si49 2.83 5.41 14.92; Si52 5.44 2.78 14.92; Si56 0.54 2.26 15.33; Cl80 1.98 6.47 16.46; Cl81 4.46 4.36 16.14; Cl82 1.88 2.84 17.11"}, "notes_on_the_results": {"doubts": ["By the path's end, Si49–Si52 parted too. The search didn't ask for that, and the energies include it."]}, "run_times": ["r²SCAN+rVV10 relaxation, with the learned potential PET-MAD choosing the steps, 17 runs (80 to 82 atoms): 25 to 152 s each on 16 vCPUs (AMD EPYC, Intel Xeon).", "r²SCAN+rVV10 single point, with a search for lower electronic states, 23 runs (80 to 82 atoms): 50 to 176 s each on 16 vCPUs (AMD EPYC, Intel Xeon).", "search for the step's paths with the learned potential PET-MAD and D3(BJ), 2 runs (82 atoms): 1,007 to 2,196 s each on 16 vCPUs (AMD EPYC).", "starts for a second search with the learned potential PET-MAD and D3(BJ), 2 runs (82 atoms): 177 to 274 s each on 8 vCPUs (AMD EPYC).", "searches for saddles and their ends with a learned potential, and not DFT, 2 runs (82 atoms): 126 to 155 s each on one shared H100.", "r²SCAN+rVV10 relaxation of a molecule in the DFT code, with the learned potential PET-MAD choosing the steps (2 atoms): 10 s on 8 vCPUs (AMD EPYC).", "r²SCAN+rVV10 single point of a molecule in the DFT code, with a search for lower electronic states (2 atoms): 13 s on 8 vCPUs (AMD EPYC).", "r²SCAN+rVV10 search for saddles and their ends in the DFT code, with the learned potential PET-MAD choosing the steps, 2 runs (82 atoms): 3,094 to 3,209 s each on 16 vCPUs (AMD EPYC).", "search for the lowest product with the learned potential PET-MAD and D3(BJ) (82 atoms): 162 s on 16 vCPUs (Intel Xeon).", "rev-vdW-DF2 single point of a molecule in the DFT code, with a search for lower electronic states (2 atoms): 9 s on 8 vCPUs (AMD EPYC).", "RPBE single point of a molecule in the DFT code, with a search for lower electronic states (2 atoms): 5 s on 8 vCPUs (AMD EPYC).", "HSE06-D3(BJ) single point of a molecule in the DFT code, with a search for lower electronic states (2 atoms): 9 s on 8 vCPUs (AMD EPYC).", "ωB97M-V single point of a molecule in the DFT code, with a search for lower electronic states (2 atoms): 19 s on 8 vCPUs (AMD EPYC).", "rev-vdW-DF2 single point, with a search for lower electronic states, 4 runs (80 to 82 atoms): 42 to 76 s each on 16 vCPUs (AMD EPYC, Intel Xeon).", "RPBE single point, with a search for lower electronic states, 4 runs (80 to 82 atoms): 28 to 55 s each on 16 vCPUs (AMD EPYC, Intel Xeon).", "HSE06-D3(BJ) single point, with a search for lower electronic states, 4 runs (80 to 82 atoms): 13 to 15 s each on one H200.", "ωB97M-V single point, with a search for lower electronic states, 3 runs (80 to 82 atoms): 28 to 34 s each on one H200.", "r²SCAN+rVV10 force constants by finite differences in the DFT code, 11 runs (80 to 82 atoms): 449 to 807 s each on 16 vCPUs (AMD EPYC 9755, Intel Xeon 6975P-C).", "r²SCAN+rVV10 force constants by finite differences in the DFT code (2 atoms): 23 s on 8 vCPUs (AMD EPYC).", "single points on a second search's paths with the learned potential PET-MAD and D3(BJ) (82 atoms): 33 s on 4 vCPUs (AMD EPYC).", "rev-vdW-DF2 single points on 3 structures in the DFT code, with a search for lower electronic states, 2 runs (82 atoms): 114 to 256 s each on 16 vCPUs (AMD EPYC).", "RPBE single points on 3 structures in the DFT code, with a search for lower electronic states, 2 runs (82 atoms): 109 to 129 s each on 16 vCPUs (AMD EPYC, Intel Xeon).", "HSE06-D3(BJ) single points on 3 structures in the DFT code, with a search for lower electronic states (82 atoms): 36 s on one H200.", "search for open lines to the bond with the learned potential PET-MAD and D3(BJ) (82 atoms): 644 s on 16 vCPUs (AMD EPYC).", "r²SCAN+rVV10 search for a direct attack in the DFT code, with the learned potential PET-MAD choosing the steps, 2 runs (82 atoms): 648 to 671 s each on 16 vCPUs (AMD EPYC).", "first guesses at the step's saddles with the learned potential PET-MAD and D3(BJ) (82 atoms): 392 s on 16 vCPUs (AMD EPYC).", "relaxations with a learned potential, and not DFT (82 atoms): 53 s on one shared H100.", "checks of the proposed structures with the learned potential PET-MAD and D3(BJ) (82 atoms): 16 s on 8 vCPUs (Intel Xeon).", "search for an intact product with the learned potential PET-MAD and D3(BJ) (82 atoms): 305 s on 16 vCPUs (AMD EPYC).", "HSE06-D3(BJ) single points on 3 structures in the DFT code, with a search for lower electronic states (82 atoms): 824 s on 16 vCPUs (Intel Xeon).", "single points of a molecule or a capped cluster in HSE06-D3(BJ), ωB97M-V, r²SCAN+rVV10, in a triple-zeta basis, in the DFT code, 5 runs (2 to 25 atoms): 3 to 100 s each on 8 vCPUs (AMD EPYC, Intel Xeon).", "CCSD(T) of a molecule or a capped cluster in a triple-zeta basis, with MP2 in a quadruple-zeta one, in the DFT code, 4 runs (23 to 25 atoms): 136 to 553 s each on 32 vCPUs (Intel Xeon).", "CCSD(T) of a molecule or a capped cluster in a triple-zeta basis, with MP2 in a quadruple-zeta one, in the DFT code (2 atoms): 4 s on 8 vCPUs (AMD EPYC)."]}